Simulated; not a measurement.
{"formula": "ZrGeTe3Se", "space_group": "Cmc2_1", "property": "one free layer's structure and bands, and the energy to peel it off the crystal", "method": {"name": "r²SCAN+rVV10, with HSE06 for the gap that is marked so", "program": "dft", "known_error": "In our tests its exfoliation energies lay within the wide scatter of measurements for three crystals and 35% under the one measurement for a fourth, the gaps of 11 monolayers were on average a fifth narrower than tunnelling spectra give on a substrate (which itself narrows them), and the ionisation energies of three dichalcogenides were within 0.15 eV of the usual values on a substrate, so that with the narrow gaps their affinities came out 0.4 to 0.6 eV too large, while wide-gap BN's ionisation energy was 1.5 eV too small. Those tests were all without HSE06."}, "notes": ["The layer's other figures leave out spin–orbit coupling.", "The shortest contact between the crystal's layers is Te–Se.", "The layer was relaxed with about 14 Å of vacuum between its images, keeping its symmetry, and wasn't tested for distortions or unstable vibrations. Its cell is converged to about 0.3% by its stress, with any steps made between relaxations in fixed cells.", "The space group and the ground state are the bulk crystal's, as are the sizes of the errors in the later notes, though their warnings about the method hold for the layer too.", "The remaining notes are on the crystal's structure and ground state.", "Without spin–orbit coupling, a narrow gap in r²SCAN+rVV10 of a compound of Sb, Te, Hg or Tl can be too wide as well as too narrow.", "With spin–orbit coupling a gap in r²SCAN+rVV10 is usually too narrow, so it needn't be nearer the real one than the gap without."], "caution": "Some of these results are doubtful; see the notes after them.", "structure": {"free_layer": {"layer_group_in_its_standard_setting": "pm2_1n", "cell": {"a": 3.934, "b": 11.029, "gamma": 90.0}, "columns": ["element", "x", "y", "height_Å"], "atoms": [["Zr", 0.5, 0.5145, -1.544], ["Zr", 0.0, 0.0145, 1.544], ["Ge", 0.0, 0.2041, -0.403], ["Ge", 0.5, 0.7041, 0.403], ["Te", 0.0, 0.491, -3.734], ["Te", 0.5, 0.2387, -2.162], ["Te", 0.5, 0.9328, -0.484], ["Te", 0.0, 0.4328, 0.484], ["Te", 0.0, 0.7387, 2.162], ["Te", 0.5, 0.991, 3.734], ["Se", 0.0, 0.6809, -2.296], ["Se", 0.5, 0.1809, 2.296]], "relaxed_in": "r²SCAN+rVV10"}, "bulk_crystal": {"cell": {"a": 3.943, "b": 15.867, "c": 11.04}, "sites": [["Zr", "4a", 0, 0.1515, 0], ["Ge", "4a", 0, 0.2718, 0.1914], ["Te", "4a", 0, 0.1178, 0.7259], ["Te", "4a", 0, 0.2189, 0.4214], ["Te", "4a", 0, 0.4861, 0.4706], ["Se", "4a", 0, 0.3985, 0.6643]], "relaxed_in": "r²SCAN+rVV10", "starting_structure": "a calculated one from the Open Quantum Materials Database"}}, "values": {"exfoliation_energy_meV_per_Å2": 23.6, "exfoliation_energy_meV_per_atom": 86, "layer_band_gap_eV": 0.85, "layer_gap_is_direct": true, "layer_valence_top_at": "Γ", "layer_conduction_bottom_at": "Γ", "layer_band_gap_hse06_eV": 1.17, "layer_band_gap_with_spin_orbit_eV": 0.73, "layer_ionisation_energy_eV": 4.77, "layer_electron_affinity_eV": 3.92, "layer_magnetic_order": "none", "layer_thickness_between_outermost_nuclei_Å": 7.47, "layer_strain_when_freed_percent": {"least": -0.2, "greatest": -0.1}, "layer_spacing_in_the_crystal_Å": 7.93, "shortest_contact_between_layers_Å": 3.84}, "ground_state": {"method": "r²SCAN+rVV10", "program": "dft", "energy_above_hull_meV_per_atom": 47, "magnetic_order": "none"}, "notes_on_the_results": {"notes": ["Where the edges lie is less sure than the gap, since other valleys may come close.", "In HSE06, by the DFT code, at the same positions and without spin–orbit coupling, the layer's gap is 1.17 eV, direct or nearly so. The crystal's gap in HSE06 is 0.93 eV.", "In the DFT code's r²SCAN+rVV10, the layer's gap is 0.73 eV with spin–orbit coupling and 0.85 eV without."]}, "run_times": {"this_property": ["r²SCAN+rVV10 single point, 8 runs (12 atoms): from 22 s to 74 s (both of those: 120 k-points) on 4 vCPUs, summing to 6.8 min.", "r²SCAN+rVV10 single point, 2 runs (12 atoms, 120 k-points): 10 to 11 s each on 16 vCPUs (AMD EPYC).", "r²SCAN+rVV10 relaxation in a fixed cell, 4 runs (12 atoms, 24 k-points, cell with vacuum): from 13 s to 33 s (both of those: 6 steps) on 16 vCPUs, summing to 87 s.", "r²SCAN+rVV10 single point with band energies, 4 runs (12 atoms, 24 k-points, cell with vacuum): from 9 s (bands at 8 k-points) to 36 s (bands at 57 k-points) on 16 vCPUs (AMD EPYC), summing to 77 s.", "HSE06 single point with band energies (12 atoms, 6 k-points, bands at 2 k-points, cell with vacuum): 31 s on 32 vCPUs (Intel Xeon).", "HSE06 single point with band energies (12 atoms, 81 k-points, bands at 4 k-points): 2.4 min on 16 vCPUs (Intel Xeon).", "r²SCAN+rVV10+SOC single point with band energies, 2 runs (12 atoms, 16 k-points, cell with vacuum): 25 s (with a search for the band edges over many further k-points) and 96 s (bands at 12 k-points) on 16 vCPUs.", "Together these used 2.7 vCPU-hours."]}}